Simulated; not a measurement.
{"material": "TiIr₃ on 4H-SiC(000-1)", "family": "contacts to silicon carbide", "design": {"semiconductor": "4H-SiC", "face": "(000-1)", "contact": "TiIr3"}, "name": "TiIr₃ on 4H-SiC(000-1)", "semiconductor": "4H-SiC", "semiconductor_face": "(000-1)", "contact": "TiIr3", "contact_structure": "relaxed from COD 1523588", "contact_space_group": "Pm-3m", "spin": "none, so any magnetic order is left out", "terminating_element": null, "segregated_element": null, "method": "Periodic cells of alternating semiconductor and contact, each with two interfaces and its own orientation of the contact, which takes the strain. The learned potential PET-MAD chose each cell's endings and arrangement. Our DFT code then relaxed all but the semiconductor's middle in r²SCAN (PAW, 480 eV). A barrier joins r²SCAN's Fermi level to the bulk's HSE06 band edges through the electrostatic potential in that middle, with spin–orbit coupling in the valence edge. It is the named face's, and the interface energy is the mean of that face's and the opposite one's. The interface energy is against the bulk semiconductor and the strained contact, whose strain energy is the learned potential's, at the chemical potentials given, which are in the middle of any range that is left free, and against the pure element for any added atoms. That with no reservoir has each cell at the potentials that favour it least, of those that the two crystals allow. A relaxation has settled once its forces are under 0.12 eV/Å and the next step promises under 0.03 eV, or once they are under 0.35 eV/Å and two steps have gained under 0.03 eV.", "check_against_measurements": {"summary": "This method failed its comparison with measurements on such contacts. Against 8 published barriers of cleanly laid or reacted contacts on bare 6H-SiC, it was 0.39 eV off (root mean square), and 0.18 eV too high on average. Seven more, on oxygen-covered 3C-SiC, were 0.71 eV too low. Over all 15, the difference between two contacts was 0.51 eV off, which is worse than the 0.41 eV of predicting none, and had the right sign in only 12 of 23 pairs that differ by 0.2 eV or more. Most compounds, and interface energies, are unchecked. The calculated gaps are 0.11 to 0.14 eV under the measured ones in Hara's thesis (Kyoto University). So these values are this method's, and aren't known to be a real contact's.", "properties": {}}, "notes": ["on this polar face the barrier is rough, as the potential's slope in the semiconductor's middle is followed in a straight line to the face", "every interface is clean and at 0 K; the search lets the outer 3 to 4 Å of each crystal mix, which for a reactive metal can take up most or all of the contact, as that may be only 11 Å thick", "the search is short and can miss the lowest arrangement, and the barriers have no image lowering or band bending", "the k-mesh is shifted to leave out the zone's centre, so states at a band's very edge aren't sampled; a negative barrier means that the Fermi level lies in the band, and its size is rough", "VASP supplied the band edges' small steps from the k-mesh to the true extrema, and the spin–orbit shift", "the search could add or remove outer atoms, so the element that meets the contact needn't be the one that usually ends this face"], "caution": "Some of these results are doubtful; see the notes after them.", "electron_barrier_eV": 1.66, "hole_barrier_eV": 1.48, "hse06_band_gap_eV": 3.14, "interface_energy_J_per_m2": 1.09, "interface_energy_with_no_reservoir_J_per_m2": 1.59, "values_are": "means over the cells", "cells_without_a_result": 0, "barrier_standard_error_eV": 1.02, "barrier_standard_error_is": "from these cells' scatter", "chemical_potentials_against_the_elements_eV": {"Si": -0.36, "C": -0.36, "Ti": -1.57, "Ir": -0.52}, "cells": [{"contact_face": "(100)", "contact_strains_percent": [1.7, -2.2], "area_angstrom2": 73.7, "formula": "C71Ir59Si82Ti20", "electron_barrier_eV": 0.64, "hole_barrier_eV": 2.49, "interface_energy_J_per_m2": 1.13, "rough_electron_barrier_at_the_opposite_face_eV": 1.49, "k_mesh": [6, 2, 1], "largest_force_eV_per_angstrom": 0.056, "relaxation_settled": true, "thickest_mixed_layer_angstrom": 0.9, "contact_atoms": 79, "contact_atoms_over_3.6_angstrom_from_the_semiconductors": 46, "structure_from_the_learned_potential": {"lattice_angstrom": [[4.614, 2.664, 0.0], [-9.227, 10.655, 0.0], [0.258, 1.504, 37.328]], "species": ["Ir", "Ir", "Ir", "Ir", "Ir", "Ir", "Ir", "Ir", "Ir", "Ir", "Si", "Ti", "Ti", "Ti", "Ti", "Ir", "Ir", "Ti", "Ir", "Ir", "Si", "Si", "Si", "Si", "Si", "Si", "Si", "Si", "Si", "C", "C", "C", "C", "C", "C", "C", "C", "Si", "Si", "Si", "Si", "Si", "Si", "Si", "Si", "Si", "C", "C", "C", "C", "C", "C", "C", "C", "C", "Si", "Si", "Si", "Si", "Si", "Si", "Si", "Si", "Si", "C", "C", "C", "C", "C", "C", "C", "C", "C", "Si", "Si", "Si", "Si", "Si", "Si", "Si", "Si", "Si", "C", "C", "C", "C", "C", "C", "C", "C", "C", "Si", "Si", "Si", "Si", "Si", "Si", "Si", "Si", "Si", "C", "C", "C", "C", "C", "C", "C", "C", "C", "Si", "Si", "Si", "Si", "Si", "Si", "Si", "Si", "Si", "C", "C", "C", "C", "C", "C", "C", "C", "C", "Si", "Si", "Si", "Si", "Si", "Si", "Si", "Si", "Si", "C", "C", "C", "C", "C", "C", "C", "C", "C", "Si", "Si", "Si", "Si", "Si", "Si", "Si", "Si", "Si", "C", "C", "C", "C", "C", "C", "C", "C", "C", "Si", "Si", "Si", "Si", "Si", "Si", "Si", "Si", "Si", "Ir", "Ir", "Ir", "Ir", "Ir", "Ir", "Ir", "Ir", "Ir", "Ir", "Ir", "Ir", "Ir", "Ir", "Ti", "Ti", "Ti", "Ti", "Ti", "Ir", "Ir", "Ir", "Ir", "Ir", "Ir", "Ir", "Ir", "Ir", "Ir", "Ir", "Ti", "Ti", "Ti", "Ti", "Ti", "Ir", "Ir", "Ir", "Ir", "Ir", "Ir", "Ir", "Ir", "Ir", "Ir", "Ir", "Ir", "Ir", "Ir", "Ir", "Ti", "Ti", "Ti", "Ti", "Ti", "Ir", "Ir", "Ir", "Ir", "Ir"], "cartesian_positions_angstrom": [[-5.454, 10.223, -14.502], [-3.17, 11.554, -14.509], [-1.335, 3.014, -14.44], [1.001, 4.355, -14.424], [-4.084, 7.802, -14.414], [-2.765, 5.468, -14.401], [-0.393, 6.801, -14.406], [-1.744, 9.168, -14.396], [0.037, 0.644, -14.392], [2.387, 1.988, -14.379], [-7.286, 10.778, -12.949], [-2.159, 7.346, -12.659], [-6.021, 8.437, -12.654], [0.409, 2.66, -12.636], [1.452, 6.133, -12.607], [-3.652, 9.692, -12.594], [-0.924, 4.937, -12.562], [-4.905, 11.975, -12.584], [2.886, 3.74, -12.374], [-4.519, 6.147, -12.108], [-2.682, 5.32, -10.742], [-4.322, 8.2, -10.739], [-6.191, 10.686, -10.5], [-3.084, 10.593, -10.47], [-0.022, 5.319, -10.409], [-1.472, 2.6, -10.394], [-0.047, 0.182, -10.392], [1.726, 2.795, -10.305], [-1.134, 8.202, -10.067], [-6.072, 8.863, -9.962], [-4.615, 11.619, -9.904], [-3.018, 3.592, -9.888], [1.569, 0.96, -9.793], [0.071, 3.544, -9.755], [-1.454, 6.322, -9.705], [-2.924, 8.88, -9.686], [3.146, 3.618, -9.494], [-6.134, 8.867, -7.975], [-4.621, 11.572, -7.94], [-3.072, 3.568, -7.925], [-4.69, 6.166, -7.907], [-7.672, 11.569, -7.877], [-1.554, 6.211, -7.856], [0.025, 3.551, -7.854], [-3.083, 8.868, -7.851], [3.103, 3.578, -7.704], [-7.675, 9.766, -7.329], [-4.63, 9.783, -7.317], [-1.54, 4.43, -7.27], [-3.121, 7.077, -7.274], [-1.556, 9.784, -7.25], [-0.001, 7.079, -7.237], [1.532, 4.475, -7.224], [-6.135, 12.423, -7.223], [0.046, 1.796, -7.185], [0.023, 1.786, -5.317], [-7.681, 9.762, -5.387], [-6.14, 12.42, -5.337], [-6.153, 7.113, -5.358], [-4.62, 9.774, -5.385], [0.002, 7.103, -5.35], [-3.094, 7.094, -5.363], [1.531, 4.461, -5.336], [-1.541, 4.438, -5.359], [1.55, 0.875, -4.716], [-6.149, 8.888, -4.733], [-4.599, 11.54, -4.731], [-4.624, 6.215, -4.718], [-3.084, 8.879, -4.742], [-3.074, 3.563, -4.71], [-1.544, 6.216, -4.731], [3.078, 3.554, -4.721], [0.001, 3.562, -4.71], [1.538, 0.888, -2.832], [-6.152, 8.879, -2.832], [-4.614, 11.543, -2.832], [-4.614, 6.215, -2.832], [-3.076, 8.879, -2.832], [-3.076, 3.552, -2.832], [-1.538, 6.215, -2.832], [3.076, 3.552, -2.832], [0.0, 3.552, -2.832], [-6.152, 10.655, -2.209], [-4.614, 7.991, -2.209], [-3.076, 10.655, -2.209], [-3.076, 5.327, -2.209], [-1.538, 7.991, -2.209], [-1.538, 2.664, -2.209], [0.0, 5.327, -2.209], [0.0, 0.0, -2.209], [1.538, 2.664, -2.209], [-6.152, 10.655, -0.315], [-4.614, 7.991, -0.315], [-3.076, 10.655, -0.315], [-3.076, 5.327, -0.315], [-1.538, 7.991, -0.315], [-1.538, 2.664, -0.315], [0.0, 5.327, -0.315], [0.0, 0.0, -0.315], [1.538, 2.664, -0.315], [1.538, 0.888, 0.315], [-6.152, 8.879, 0.315], [-4.614, 11.543, 0.315], [-4.614, 6.215, 0.315], [-3.076, 8.879, 0.315], [-3.076, 3.552, 0.315], [-1.538, 6.215, 0.315], [3.076, 3.552, 0.315], [0.0, 3.552, 0.315], [1.538, 0.888, 2.203], [-6.152, 8.879, 2.203], [-4.614, 11.543, 2.203], [-4.614, 6.215, 2.203], [-3.076, 8.879, 2.203], [-3.076, 3.552, 2.203], [-1.538, 6.215, 2.203], [3.076, 3.552, 2.203], [0.0, 3.552, 2.203], [0.0, 1.776, 2.826], [-7.69, 9.767, 2.826], [-6.152, 12.431, 2.826], [-6.152, 7.103, 2.826], [-4.614, 9.767, 2.826], [0.0, 7.103, 2.826], [-3.076, 7.103, 2.826], [1.538, 4.44, 2.826], [-1.538, 4.44, 2.826], [0.004, 1.781, 4.737], [-7.688, 9.757, 4.707], [-6.158, 12.436, 4.709], [-6.15, 7.09, 4.7], [-4.624, 9.774, 4.7], [0.003, 7.094, 4.709], [-3.083, 7.109, 4.706], [1.534, 4.437, 4.725], [-1.531, 4.44, 4.736], [1.548, 0.868, 5.357], [-6.144, 8.856, 5.332], [-4.625, 11.554, 5.338], [-4.609, 6.198, 5.338], [-3.092, 8.896, 5.331], [-3.073, 3.545, 5.358], [-1.549, 6.234, 5.356], [3.072, 3.556, 5.359], [0.01, 3.556, 5.43], [-6.126, 8.819, 7.199], [-3.114, 8.928, 7.198], [-4.636, 11.567, 7.208], [-4.602, 6.181, 7.209], [-3.074, 3.542, 7.234], [3.07, 3.554, 7.235], [-1.575, 6.268, 7.234], [-7.659, 11.482, 7.236], [0.015, 3.558, 7.365], [-6.082, 10.553, 7.851], [-3.11, 10.73, 7.84], [-4.564, 7.92, 7.841], [-1.59, 8.098, 7.851], [-3.052, 5.292, 7.874], [-0.017, 0.034, 7.876], [-0.04, 5.423, 7.906], [1.602, 2.578, 7.908], [-1.548, 2.655, 7.92], [-1.851, 8.595, 9.68], [-5.78, 10.076, 9.681], [-0.33, 5.978, 9.714], [1.934, 2.045, 9.717], [-3.309, 11.12, 9.69], [-4.326, 7.549, 9.692], [-2.883, 5.048, 9.752], [-0.144, 0.299, 9.753], [-1.542, 2.657, 9.815], [-3.831, 9.337, 11.104], [-6.132, 7.993, 11.109], [-7.541, 10.442, 11.133], [-2.418, 6.892, 11.136], [-4.721, 5.548, 11.134], [-5.242, 11.78, 11.138], [-1.059, 4.496, 11.301], [0.29, 2.158, 11.31], [2.626, 3.509, 11.336], [1.278, 5.841, 11.339], [-3.385, 11.231, 13.125], [-4.269, 7.434, 13.126], [-0.62, 6.434, 13.183], [2.187, 1.573, 13.187], [-1.994, 8.819, 13.208], [-5.662, 9.846, 13.205], [0.782, 4.003, 13.257], [-2.883, 5.036, 13.264], [-0.157, 0.314, 13.271], [-1.518, 2.676, 13.284], [-1.063, 4.557, 15.162], [2.634, 3.46, 15.165], [-3.828, 9.333, 15.078], [-4.756, 5.616, 15.114], [-7.51, 10.385, 15.118], [-2.451, 6.945, 15.117], [1.234, 5.882, 15.16], [-5.204, 11.717, 15.116], [-6.134, 8.001, 15.078], [0.337, 2.132, 15.168], [-2.917, 5.077, 17.078], [0.776, 4.02, 17.082], [-5.678, 9.866, 17.063], [-1.983, 8.8, 17.044], [-0.128, 0.26, 17.064], [-0.615, 6.424, 17.079], [-1.529, 2.684, 17.08], [-3.36, 11.182, 17.053], [-4.297, 7.478, 17.054], [2.185, 1.584, 17.077], [-1.064, 4.55, 19.029], [2.629, 3.475, 18.996], [-3.823, 9.33, 18.991], [-4.76, 5.608, 19.014], [-7.513, 10.392, 19.015], [-2.449, 6.94, 19.009], [1.238, 5.877, 19.032], [-5.201, 11.725, 19.017], [-6.135, 7.995, 18.992], [0.325, 2.142, 18.997], [-2.914, 5.099, 20.885], [0.793, 3.983, 20.897], [-5.644, 9.846, 20.864], [-2.008, 8.791, 20.917], [-0.162, 0.311, 20.872], [-0.611, 6.421, 21.002], [-1.525, 2.668, 20.95], [-3.335, 11.167, 20.954], [-4.309, 7.462, 20.944], [2.163, 1.621, 20.954]]}, "structure_relaxed_in_r2scan": {"lattice_angstrom": [[4.614, 2.664, 0.0], [-9.227, 10.655, 0.0], [0.255, 1.482, 37.332]], "species": ["Ir", "Ir", "Ir", "Ir", "Ir", "Ir", "Ir", "Ir", "Ir", "Ir", "Si", "Ti", "Ti", "Ti", "Ti", "Ir", "Ir", "Ti", "Ir", "Ir", "Si", "Si", "Si", "Si", "Si", "Si", "Si", "Si", "Si", "C", "C", "C", "C", "C", "C", "C", "C", "Si", "Si", "Si", "Si", "Si", "Si", "Si", "Si", "Si", "C", "C", "C", "C", "C", "C", "C", "C", "C", "Si", "Si", "Si", "Si", "Si", "Si", "Si", "Si", "Si", "C", "C", "C", "C", "C", "C", "C", "C", "C", "Si", "Si", "Si", "Si", "Si", "Si", "Si", "Si", "Si", "C", "C", "C", "C", "C", "C", "C", "C", "C", "Si", "Si", "Si", "Si", "Si", "Si", "Si", "Si", "Si", "C", "C", "C", "C", "C", "C", "C", "C", "C", "Si", "Si", "Si", "Si", "Si", "Si", "Si", "Si", "Si", "C", "C", "C", "C", "C", "C", "C", "C", "C", "Si", "Si", "Si", "Si", "Si", "Si", "Si", "Si", "Si", "C", "C", "C", "C", "C", "C", "C", "C", "C", "Si", "Si", "Si", "Si", "Si", "Si", "Si", "Si", "Si", "C", "C", "C", "C", "C", "C", "C", "C", "C", "Si", "Si", "Si", "Si", "Si", "Si", "Si", "Si", "Si", "Ir", "Ir", "Ir", "Ir", "Ir", "Ir", "Ir", "Ir", "Ir", "Ir", "Ir", "Ir", "Ir", "Ir", "Ti", "Ti", "Ti", "Ti", "Ti", "Ir", "Ir", "Ir", "Ir", "Ir", "Ir", "Ir", "Ir", "Ir", "Ir", "Ir", "Ti", "Ti", "Ti", "Ti", "Ti", "Ir", "Ir", "Ir", "Ir", "Ir", "Ir", "Ir", "Ir", "Ir", "Ir", "Ir", "Ir", "Ir", "Ir", "Ir", "Ti", "Ti", "Ti", "Ti", "Ti", "Ir", "Ir", "Ir", "Ir", "Ir"], "cartesian_positions_angstrom": [[-5.449, 10.236, -14.511], [-3.162, 11.577, -14.494], [-1.325, 3.042, -14.425], [1.008, 4.378, -14.404], [-4.076, 7.828, -14.407], [-2.74, 5.485, -14.402], [-0.379, 6.826, -14.385], [-1.733, 9.178, -14.37], [0.065, 0.664, -14.408], [2.399, 2.001, -14.391], [-7.264, 10.787, -12.983], [-2.153, 7.357, -12.664], [-6.011, 8.432, -12.649], [0.417, 2.703, -12.635], [1.457, 6.155, -12.606], [-3.658, 9.714, -12.601], [-0.915, 4.951, -12.566], [-4.909, 11.993, -12.587], [2.908, 3.767, -12.398], [-4.517, 6.164, -12.112], [-2.654, 5.331, -10.766], [-4.294, 8.22, -10.761], [-6.183, 10.682, -10.481], [-3.074, 10.579, -10.476], [-0.018, 5.321, -10.413], [-1.467, 2.597, -10.403], [-0.046, 0.187, -10.379], [1.73, 2.8, -10.305], [-1.112, 8.201, -10.072], [-6.066, 8.861, -9.958], [-4.605, 11.613, -9.897], [-3.013, 3.598, -9.893], [1.572, 0.961, -9.781], [0.073, 3.548, -9.748], [-1.445, 6.324, -9.692], [-2.904, 8.869, -9.673], [3.152, 3.619, -9.49], [-6.135, 8.857, -7.973], [-4.622, 11.57, -7.939], [-3.078, 3.564, -7.931], [-4.695, 6.16, -7.893], [-7.676, 11.566, -7.874], [-1.556, 6.208, -7.851], [0.022, 3.542, -7.856], [-3.08, 8.858, -7.847], [3.101, 3.575, -7.708], [-7.676, 9.762, -7.319], [-4.63, 9.778, -7.31], [-1.543, 4.423, -7.263], [-3.123, 7.071, -7.261], [-1.56, 9.78, -7.233], [-0.004, 7.072, -7.224], [1.53, 4.468, -7.22], [-6.138, 12.422, -7.216], [0.042, 1.79, -7.177], [0.021, 1.784, -5.317], [-7.683, 9.759, -5.384], [-6.143, 12.418, -5.338], [-6.157, 7.11, -5.353], [-4.623, 9.768, -5.384], [-0.002, 7.096, -5.346], [-3.099, 7.089, -5.36], [1.528, 4.457, -5.337], [-1.546, 4.434, -5.358], [1.547, 0.875, -4.711], [-6.152, 8.883, -4.727], [-4.603, 11.538, -4.727], [-4.628, 6.21, -4.712], [-3.086, 8.876, -4.734], [-3.077, 3.557, -4.704], [-1.548, 6.212, -4.724], [3.077, 3.552, -4.716], [-0.003, 3.56, -4.705], [1.538, 0.888, -2.832], [-6.152, 8.879, -2.832], [-4.614, 11.543, -2.832], [-4.614, 6.215, -2.832], [-3.076, 8.879, -2.832], [-3.076, 3.552, -2.832], [-1.538, 6.215, -2.832], [3.076, 3.552, -2.832], [0.0, 3.552, -2.832], [-6.152, 10.655, -2.209], [-4.614, 7.991, -2.209], [-3.076, 10.655, -2.209], [-3.076, 5.327, -2.209], [-1.538, 7.991, -2.209], [-1.538, 2.664, -2.209], [0.0, 5.327, -2.209], [0.0, 0.0, -2.209], [1.538, 2.664, -2.209], [-6.152, 10.655, -0.315], [-4.614, 7.991, -0.315], [-3.076, 10.655, -0.315], [-3.076, 5.327, -0.315], [-1.538, 7.991, -0.315], [-1.538, 2.664, -0.315], [0.0, 5.327, -0.315], [0.0, 0.0, -0.315], [1.538, 2.664, -0.315], [1.538, 0.888, 0.315], [-6.152, 8.879, 0.315], [-4.614, 11.543, 0.315], [-4.614, 6.215, 0.315], [-3.076, 8.879, 0.315], [-3.076, 3.552, 0.315], [-1.538, 6.215, 0.315], [3.076, 3.552, 0.315], [0.0, 3.552, 0.315], [1.538, 0.888, 2.203], [-6.152, 8.879, 2.203], [-4.614, 11.543, 2.203], [-4.614, 6.215, 2.203], [-3.076, 8.879, 2.203], [-3.076, 3.552, 2.203], [-1.538, 6.215, 2.203], [3.076, 3.552, 2.203], [0.0, 3.552, 2.203], [0.0, 1.776, 2.826], [-7.69, 9.767, 2.826], [-6.152, 12.431, 2.826], [-6.152, 7.103, 2.826], [-4.614, 9.767, 2.826], [0.0, 7.103, 2.826], [-3.076, 7.103, 2.826], [1.538, 4.44, 2.826], [-1.538, 4.44, 2.826], [0.004, 1.779, 4.741], [-7.688, 9.756, 4.709], [-6.156, 12.437, 4.713], [-6.149, 7.09, 4.703], [-4.624, 9.775, 4.703], [0.004, 7.096, 4.712], [-3.084, 7.11, 4.709], [1.535, 4.438, 4.729], [-1.533, 4.441, 4.741], [1.55, 0.866, 5.355], [-6.143, 8.854, 5.328], [-4.626, 11.557, 5.337], [-4.607, 6.197, 5.337], [-3.093, 8.899, 5.328], [-3.073, 3.545, 5.358], [-1.551, 6.237, 5.355], [3.072, 3.557, 5.358], [0.01, 3.557, 5.424], [-6.126, 8.82, 7.198], [-3.113, 8.93, 7.198], [-4.635, 11.567, 7.213], [-4.602, 6.185, 7.213], [-3.073, 3.548, 7.242], [3.075, 3.554, 7.242], [-1.579, 6.271, 7.238], [-7.662, 11.478, 7.238], [0.006, 3.555, 7.366], [-6.079, 10.55, 7.847], [-3.11, 10.733, 7.837], [-4.562, 7.923, 7.836], [-1.592, 8.107, 7.847], [-3.054, 5.294, 7.881], [-0.018, 0.035, 7.882], [-0.043, 5.426, 7.895], [1.601, 2.577, 7.895], [-1.555, 2.653, 7.925], [-1.836, 8.573, 9.69], [-5.799, 10.106, 9.691], [-0.31, 5.933, 9.714], [1.906, 2.093, 9.714], [-3.299, 11.098, 9.697], [-4.337, 7.581, 9.697], [-2.898, 5.071, 9.771], [-0.133, 0.28, 9.772], [-1.544, 2.658, 9.829], [-3.821, 9.338, 11.112], [-6.127, 8.004, 11.102], [-7.537, 10.44, 11.144], [-2.416, 6.899, 11.14], [-4.72, 5.565, 11.143], [-5.231, 11.774, 11.145], [-1.063, 4.501, 11.301], [0.291, 2.155, 11.303], [2.632, 3.506, 11.327], [1.278, 5.853, 11.327], [-3.378, 11.232, 13.143], [-4.266, 7.438, 13.142], [-0.617, 6.435, 13.192], [2.189, 1.576, 13.195], [-1.99, 8.822, 13.259], [-5.657, 9.847, 13.26], [0.786, 4.005, 13.277], [-2.88, 5.035, 13.284], [-0.155, 0.316, 13.29], [-1.517, 2.675, 13.281], [-1.063, 4.555, 15.162], [2.634, 3.463, 15.162], [-3.825, 9.335, 15.097], [-4.751, 5.612, 15.125], [-7.509, 10.388, 15.134], [-2.447, 6.948, 15.126], [1.236, 5.886, 15.162], [-5.202, 11.719, 15.131], [-6.13, 8.003, 15.094], [0.336, 2.13, 15.167], [-2.91, 5.078, 17.089], [0.782, 4.015, 17.093], [-5.67, 9.866, 17.077], [-1.975, 8.798, 17.069], [-0.127, 0.269, 17.082], [-0.61, 6.424, 17.082], [-1.525, 2.681, 17.086], [-3.352, 11.178, 17.059], [-4.291, 7.48, 17.056], [2.187, 1.59, 17.081], [-1.061, 4.55, 19.033], [2.632, 3.474, 19.008], [-3.822, 9.326, 19.009], [-4.753, 5.607, 19.021], [-7.512, 10.395, 19.016], [-2.444, 6.941, 19.026], [1.24, 5.877, 19.036], [-5.203, 11.725, 19.02], [-6.127, 7.997, 19.007], [0.328, 2.147, 19.009], [-2.907, 5.092, 20.9], [0.787, 4.001, 20.907], [-5.642, 9.836, 20.878], [-1.993, 8.797, 20.926], [-0.147, 0.298, 20.885], [-0.604, 6.419, 20.987], [-1.524, 2.676, 20.954], [-3.338, 11.175, 20.936], [-4.3, 7.465, 20.958], [2.163, 1.63, 20.967]]}}, {"contact_face": "(111)", "contact_strains_percent": [-2.2, -2.2], "area_angstrom2": 24.6, "formula": "C24Ir17Si27Ti6", "electron_barrier_eV": 2.68, "hole_barrier_eV": 0.46, "interface_energy_J_per_m2": 1.06, "rough_electron_barrier_at_the_opposite_face_eV": 1.53, "k_mesh": [6, 6, 1], "largest_force_eV_per_angstrom": 0.053, "relaxation_settled": true, "thickest_mixed_layer_angstrom": 0.2, "contact_atoms": 23, "contact_atoms_over_3.6_angstrom_from_the_semiconductors": 13, "structure_from_the_learned_potential": {"lattice_angstrom": [[4.614, 2.664, 0.0], [-4.614, 2.664, 0.0], [1.279, -1.006, 35.387]], "species": ["Ti", "Ir", "Ir", "Ir", "Si", "Ir", "Ir", "Ti", "Si", "Si", "Si", "C", "C", "C", "Si", "Si", "Si", "C", "C", "C", "Si", "Si", "Si", "C", "C", "C", "Si", "Si", "Si", "C", "C", "C", "Si", "Si", "Si", "C", "C", "C", "Si", "Si", "Si", "C", "C", "C", "Si", "Si", "Si", "C", "C", "C", "Si", "Si", "Si", "C", "C", "C", "Si", "Si", "Ir", "Ir", "Ir", "Ti", "Ir", "Ir", "Ir", "Ti", "Ti", "Ir", "Ir", "Ir", "Ti", "Ir", "Ir", "Ir"], "cartesian_positions_angstrom": [[1.781, 1.056, -15.067], [1.808, 3.685, -14.97], [-0.52, 2.342, -14.959], [4.098, 2.352, -14.847], [-3.721, 2.228, -12.826], [-1.524, 3.437, -12.728], [0.971, 2.418, -12.726], [-1.335, 0.875, -12.668], [-1.538, 2.75, -10.427], [1.481, 2.608, -10.428], [-4.564, 2.639, -10.384], [3.07, 3.559, -9.902], [0.004, 3.555, -9.714], [-3.078, 3.543, -9.7], [-1.535, 0.893, -7.927], [0.002, 3.556, -7.854], [-3.075, 3.551, -7.846], [3.076, 1.793, -7.254], [-0.011, 1.774, -7.252], [1.55, 4.433, -7.251], [-0.008, 1.775, -5.356], [1.545, 4.437, -5.354], [-1.538, 4.45, -5.356], [1.538, 0.89, -4.727], [-1.538, 0.89, -4.713], [-0.0, 3.554, -4.726], [1.538, 0.888, -2.832], [-1.538, 0.888, -2.832], [0.0, 3.552, -2.832], [-1.538, 2.664, -2.209], [0.0, 0.0, -2.209], [1.538, 2.664, -2.209], [-1.538, 2.664, -0.315], [0.0, 0.0, -0.315], [1.538, 2.664, -0.315], [1.538, 0.888, 0.315], [-1.538, 0.888, 0.315], [0.0, 3.552, 0.315], [1.538, 0.888, 2.203], [-1.538, 0.888, 2.203], [0.0, 3.552, 2.203], [0.0, 1.776, 2.826], [1.538, 4.44, 2.826], [-1.538, 4.44, 2.826], [0.001, 1.776, 4.727], [1.538, 4.437, 4.727], [-1.539, 4.439, 4.727], [1.537, 0.882, 5.351], [-1.535, 0.888, 5.351], [-0.004, 3.553, 5.352], [1.539, 0.945, 7.26], [0.05, 3.517, 7.262], [3.022, 3.52, 7.261], [1.538, 2.661, 7.864], [-0.0, -0.002, 7.841], [-1.539, 2.661, 7.84], [0.0, 0.006, 9.668], [-1.538, 2.665, 9.672], [-0.764, 1.333, 11.414], [-0.764, 4.006, 11.412], [-3.081, 2.67, 11.412], [1.54, 2.67, 11.419], [3.067, 2.668, 13.653], [0.776, 3.991, 13.648], [0.778, 1.346, 13.655], [-1.539, 2.67, 13.772], [-0.001, 0.012, 15.896], [0.006, 2.676, 15.935], [2.304, 1.34, 15.948], [-2.311, 1.334, 15.933], [1.529, 2.66, 18.196], [-3.088, 2.666, 18.183], [-0.781, 1.334, 18.151], [-0.759, 4.008, 18.182]]}, "structure_relaxed_in_r2scan": {"lattice_angstrom": [[4.614, 2.664, 0.0], [-4.614, 2.664, 0.0], [1.353, -1.024, 35.328]], "species": ["Ti", "Ir", "Ir", "Ir", "Si", "Ir", "Ir", "Ti", "Si", "Si", "Si", "C", "C", "C", "Si", "Si", "Si", "C", "C", "C", "Si", "Si", "Si", "C", "C", "C", "Si", "Si", "Si", "C", "C", "C", "Si", "Si", "Si", "C", "C", "C", "Si", "Si", "Si", "C", "C", "C", "Si", "Si", "Si", "C", "C", "C", "Si", "Si", "Si", "C", "C", "C", "Si", "Si", "Ir", "Ir", "Ir", "Ti", "Ir", "Ir", "Ir", "Ti", "Ti", "Ir", "Ir", "Ir", "Ti", "Ir", "Ir", "Ir"], "cartesian_positions_angstrom": [[1.728, 1.06, -15.049], [1.741, 3.692, -14.955], [-0.573, 2.35, -14.933], [4.028, 2.354, -14.823], [-3.741, 2.228, -12.827], [-1.559, 3.458, -12.721], [0.924, 2.412, -12.721], [-1.371, 0.879, -12.591], [-1.518, 2.751, -10.429], [1.482, 2.606, -10.431], [-4.551, 2.64, -10.372], [3.08, 3.558, -9.914], [0.02, 3.559, -9.711], [-3.064, 3.539, -9.704], [-1.529, 0.89, -7.919], [0.011, 3.553, -7.852], [-3.066, 3.547, -7.849], [3.085, 1.79, -7.256], [-0.002, 1.77, -7.256], [1.558, 4.431, -7.251], [-0.002, 1.772, -5.355], [1.55, 4.435, -5.352], [-1.533, 4.447, -5.355], [1.542, 0.888, -4.732], [-1.533, 0.887, -4.718], [0.004, 3.551, -4.731], [1.538, 0.888, -2.832], [-1.538, 0.888, -2.832], [0.0, 3.552, -2.832], [-1.538, 2.664, -2.209], [0.0, 0.0, -2.209], [1.538, 2.664, -2.209], [-1.538, 2.664, -0.315], [0.0, 0.0, -0.315], [1.538, 2.664, -0.315], [1.538, 0.888, 0.315], [-1.538, 0.888, 0.315], [0.0, 3.552, 0.315], [1.538, 0.888, 2.203], [-1.538, 0.888, 2.203], [0.0, 3.552, 2.203], [0.0, 1.776, 2.826], [1.538, 4.44, 2.826], [-1.538, 4.44, 2.826], [0.0, 1.777, 4.727], [1.536, 4.439, 4.727], [-1.54, 4.441, 4.727], [1.538, 0.884, 5.351], [-1.536, 0.891, 5.351], [-0.005, 3.554, 5.352], [1.538, 0.946, 7.251], [0.046, 3.522, 7.253], [3.023, 3.526, 7.252], [1.535, 2.664, 7.875], [-0.002, 0.002, 7.825], [-1.541, 2.665, 7.842], [0.004, 0.006, 9.633], [-1.543, 2.666, 9.662], [-0.772, 1.322, 11.396], [-0.768, 4.009, 11.392], [-3.091, 2.667, 11.403], [1.528, 2.665, 11.345], [3.06, 2.664, 13.651], [0.775, 3.983, 13.639], [0.776, 1.346, 13.645], [-1.54, 2.665, 13.696], [0.0, 0.004, 15.871], [0.001, 2.666, 15.901], [2.309, 1.339, 15.91], [-2.313, 1.335, 15.892], [1.539, 2.655, 18.146], [-3.074, 2.661, 18.15], [-0.779, 1.329, 18.126], [-0.753, 3.997, 18.153]]}}], "notes_on_the_results": {"notes": ["at hole barriers under 0.48 eV the Fermi level is inside r²SCAN's own valence band, whose holes may hold the barrier up", "the search could add or remove atoms at the chemical potentials given, as if from a reservoir, and the interface energy includes what that gained; had the two crystals been their only source, with pure elements left over, the same cells would give 1.59 J/m², or less if those elements reacted in turn"]}, "run_times": ["structure search with the learned potential PET-MAD, 3 runs (74 to 232 atoms): 326 to 1,051 s each on 16 vCPUs (Intel Xeon).", "r²SCAN relaxation in our DFT code, 2 runs (74 to 232 atoms): 131 to 453 s each on 16 vCPUs (AMD EPYC, Intel Xeon).", "r²SCAN single point in our DFT code (232 atoms): 5,186 s on 16 vCPUs (Intel Xeon).", "r²SCAN single point in our DFT code (74 atoms): 74 s on 16 vCPUs (Intel Xeon)."]}